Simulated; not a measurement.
{"formula": "La3MoO7", "space_group": "Cmcm", "property": "refractive index and optical absorption", "method": {"name": "r²SCAN+U by independent particles, moved to HSE06's gap, without excitons, local fields, phonons or spin–orbit coupling", "program": "dft", "known_error": "We have no test on magnets, and in our tests on 54 other crystals with direct gaps over 1.2 eV, it missed the refractive index measured below the gap by 3% on average."}, "notes": ["Those differ slightly, which adds to the error of any difference between the runs, and can by itself fail a check.", "In a magnet one shift for all transitions is crude, and those within an ion's own shell, which colour many such crystals, are missing. r²SCAN+U misplaces the f levels of La, so the transitions from or to them are unreliable.", "The onsets share the error of HSE06's gap. In our one test on a magnet of a 4d or 5d metal HSE06's gap was about 2 eV wider than the measured one, and in 44 magnetic insulators of 3d metals it missed by 0.7 eV on average.", "The remaining notes are on the crystal's structure and ground state.", "The gap in r²SCAN+U may be too narrow, but a U on Mo or W can also open a gap in a crystal that is really a metal.", "r²SCAN+U can choose the wrong magnetic order, or give one to a crystal that really has none.", "A U can give moments to a compound with one d electron that really has none, as it does the metal SrVO₃, and VO₂, whose ions really pair."], "caution": "Some of these results are doubtful; see the notes after them.", "values": {"refractive_index_at_long_wavelengths": 2.22, "electronic_permittivity": 4.95, "refractive_index_at_589_nm": 2.25, "refractive_index_at_589_nm_by_polarisation": {"along a": 2.31, "along b": 2.23, "along c": 2.2}, "birefringence_at_long_wavelengths": 0.062, "birefringence_at_589_nm": 0.107, "abbe_number": null, "onset_of_direct_absorption_at_1_per_μm_eV": 1.86, "onset_above_band_gap_eV": 0.43, "onset_of_direct_absorption_at_10_per_μm_eV": 3.47, "direct_absorption_at_589_nm_per_μm": 0.73, "efficiency_of_an_ideal_solar_cell_0.5_μm_thick_by_direct_absorption_percent": 9.4}, "structure": {"cell": {"a": 7.719, "b": 10.992, "c": 7.814}, "sites": [["La", "4a", 0, 0, 0], ["La", "8g", 0.2332, 0.2674, 0.25], ["Mo", "4b", 0, 0.5, 0], ["O", "4c", 0, 0.133, 0.25], ["O", "4c", 0, 0.4411, 0.25], ["O", "4c", 0, 0.871, 0.25], ["O", "16h", 0.189, 0.3812, 0.527]], "relaxed_in": "r²SCAN+U (U = 2.7 eV on Mo)", "starting_structure": "a calculated one from the Alexandria database"}, "ground_state": {"method": "r²SCAN+U", "program": "dft", "energy_above_hull_meV_per_atom": 19, "magnetic_order": "antiferromagnetic"}, "notes_on_the_results": {"notes": ["Every transition is moved up by 0.27 eV, which makes the least direct gap 1.45 eV, as in HSE06. That is also its band gap, to within 0.02 eV.", "The transition across r²SCAN+U's least direct gap is forbidden or nearly so: its Kane energy 2|p|²/m is under 0.01 eV. The first transition at that point whose mean Kane energy is 1 eV or more lies 1.96 eV higher.", "Direct absorption that is under 1 per μm, but can still matter in a thick piece, begins at the least direct gap of 1.45 eV.", "The polarisations' onsets lie close together: their spread, from where one reaches 1 per μm to where all do, is 0.04 eV.", "Up to 8 eV, the mean ε₂, smoothed, has peaks of 0.68 at 2.0 eV and 3.4 at 4.3 eV.", "Light of 589 nm lies above the direct gap, so the index there is the real part of a complex one, which we haven't tested and which can change fast with the wavelength. The mean index doesn't rise from 656 nm to 486, where it is 2.49 and 2.36, so it has no Abbe number.", "Sunlight (AM1.5G) offers 31.5 mA/cm² above the band gap of 1.43 eV, of which a film 500 nm thick on a mirror, with no reflection at its front, absorbs 9.2. With only the radiative loss of a perfect absorber with that gap, a film's efficiency would be 9.4%.", "HSE06 can hold up moments and open a false gap in a compound of a 4d or 5d metal that is really a metal, as many ruthenates and molybdates are.", "The remaining notes are on the crystal's structure and ground state.", "The crystal lies 19 meV per atom above another structure of this formula, one from the Materials Project in space group P2_12_12_1."]}, "run_times": {"this_property": ["HSE06 single point with band energies (44 atoms, 18 k-points, bands at 7 k-points, spin-polarised): 73 s on 32 vCPUs (AMD EPYC).", "PBEsol+U single point, 2 runs (44 atoms, 4 k-points, spin-polarised): 20 to 21 s each on 4 vCPUs (AMD EPYC).", "PBEsol+U search for the lowest filling of the orbitals (44 atoms, 4 k-points, spin-polarised, light settings): 5.5 min on 4 vCPUs (AMD EPYC).", "HSE06 single point with band energies (44 atoms, 18 k-points, bands at 7 k-points, spin-polarised): 17 min on 32 vCPUs (AMD EPYC).", "r²SCAN+U single point with independent-particle optics, 2 runs (44 atoms, 64 k-points, spin-polarised): 3.4 min (1 k-point for the optics, 221 empty bands) and 60 min (302 empty bands) on 16 vCPUs (AMD EPYC).", "Together these used 27 vCPU-hours."]}}